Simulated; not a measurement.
{"formula": "Mo(PO4)2", "space_group": "P-3m1", "property": "spin–orbit splittings at the band edges", "method": {"name": "r²SCAN with spin–orbit coupling", "program": "dft", "known_error": "In our tests on 11 semiconductors with no atom heavier than tellurium, r²SCAN's split-off energies were typically 5% under the measured ones (in Carrier and Wei, arXiv:cond-mat/0403409), while its gaps are usually too narrow, and its spin splittings have had only one test against measurement (Sakano et al., arXiv:1205.3005)."}, "notes": ["The bands, and so the gap, were made self-consistent with spin–orbit coupling, with no atom moved.", "The crystal has an inversion, which with time reversal keeps every level twofold, so no band's spins are split.", "Coordinates of k are in the reciprocal axes of the conventional cell.", "The remaining notes are on the crystal's structure and ground state.", "The gap in r²SCAN+rVV10 is typically 20 to 30% too narrow, by our tests."], "structure": {"cell": {"a": 5.134, "c": 5.647}, "sites": [["Mo", "1a", 0, 0, 0], ["P", "2d", "1/3", "2/3", 0.3072], ["O", "2d", "1/3", "2/3", 0.566], ["O", "6i", 0.1736, 0.8264, 0.1912]], "relaxed_in": "r²SCAN+rVV10", "starting_structure": "a calculated one from the Alexandria database"}, "values": {"r²SCAN_gap_without_the_coupling_eV": 1.39, "r²SCAN_gap_with_the_coupling_eV": 1.37, "valence_top_at": "near k = (0, 0, 0.12)", "conduction_bottom_at": "Γ", "valence_spin_splitting_meV": 0, "valence_spin_splitting_coefficient_α_eV_Å": 0, "conduction_spin_splitting_meV": 0, "conduction_spin_splitting_coefficient_α_eV_Å": 0}, "ground_state": {"method": "r²SCAN+rVV10", "program": "dft", "energy_above_hull_meV_per_atom": 85, "magnetic_order": "none"}, "notes_on_the_results": {"notes": ["Without the coupling, neither edge is a threefold level that lies clear of the other bands, so no split-off energy is given.", "The remaining notes are on the crystal's structure and ground state.", "The crystal lies 85 meV per atom above another structure of this formula, one from the Materials Project in space group P2_12_12."]}, "run_times": {"this_property": ["r²SCAN single point, 2 runs (11 atoms): 8 s (100 k-points) and 13 s (448 k-points) on 4 vCPUs (Intel Xeon).", "r²SCAN single point with band energies, 2 runs (11 atoms, 100 k-points): 9 s (bands at 25 k-points) and 14 s (bands at 75 k-points) on 4 vCPUs (Intel Xeon).", "r²SCAN+SOC single point with band energies (11 atoms, 100 k-points, with a search for the band edges over many further k-points): 5 s on 16 vCPUs (AMD EPYC).", "Together these used 4.3 vCPU-minutes."]}}